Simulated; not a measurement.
{"property": "segregation of a dopant, solute or vacancy to a planar fault", "host": "Hf", "host_structure": "hcp", "fault": "I2 stacking fault on (0 0 0 1)", "guest": "Re on a site of Hf", "series": ["Guests on sites of Hf at the I2 stacking fault on (0 0 0 1) in hcp Hf"], "definition": "A segregation energy is that of the cell with the guest at a site, less that with it at the reference, 11.4 Å from the fault's middle. A negative one means that the fault binds the guest.", "method": "r²SCAN, with plane waves and PAW, in a fixed periodic cell of 120 sites, in which the faults lie 25 Å apart and the guest 11.1 Å from its images. The learned potential PET-MAD, which knows no charge, relaxed 12 starts, with the guest or its neighbours pushed off each site. r²SCAN relaxed every atom, from each ideal site, keeping each start's symmetry. The plane waves faded out smoothly about a cutoff of 420 eV, with Gaussian smearing of 0.2 eV, and energies are taken to zero width. It was relaxed on 3×3×1 k-points, and its energy is on 6×6×2. The DFT code's search for lower electronic states ran on each final structure, on the coarser mesh, and included magnetic ones. PBEsol and RPBE repeated the main sites as single points on r²SCAN's structures, at 330 and 330 eV. The structures were scaled by 0.989 for PBEsol and 1.012 for RPBE, which brings the pure host to that functional's own volume. There is no spin–orbit coupling, and no vibration or temperature. Neighbours are listed out to 3.81 Å, or to 1.22 times the nearest one's distance if that is more. As the guest left the centre of a far site, it was also pushed that way at each site where it had stayed at the centre, and the opposite way to its move at every site, and relaxed again.", "known_errors": "No segregation energy has been checked directly. The changes that they imply in an intrinsic fault's energy missed their check against four measured alloys of Cu and Ag, with 5 to 10% of solute: all fell, as measured, but the median error was 75% (8 mJ/m²), and the three of Cu fell too far. Wider or longer cells, or denser k-meshes, moved the energies of ten substitutional solutes in nonmagnetic elemental metals by 0.005 eV (5%) on average, and at most by 0.02. Larger cells weren't tried in compounds. A search with three times the starts and no symmetry changed one of 13 cases drawn at random, none of them an interstitial, by over 0.01 eV. That was Ni in TiN, by 0.06, which can leave its site in several directions. A metal's expansion is an estimate, corrected by the finer mesh's stress and a guessed stiffness, and can differ by 0.05 Å from its relaxed structure's.", "doubts": ["Some of these results are doubtful; see the notes after them."], "segregation_energy_on_the_site_nearest_the_fault's_middle_eV": {"r2SCAN": -0.002, "PBEsol": -0.017, "RPBE": 0.037}, "agreement": "The methods disagree on the sign. They span 0.054, or 289% of their mean size.", "lowest_site_near_the_fault": {"height_ang": -3.83, "segregation_energy_eV": {"r2SCAN": -0.175, "PBEsol": -0.189, "RPBE": -0.153}}, "sites": [{"height_ang": -1.28, "segregation_energy_eV": {"r2SCAN": -0.002, "PBEsol": -0.017, "RPBE": 0.037}, "r2SCAN": {"without_the_guest": {"stacking": "cubic", "neighbours_ang": "3 Hf at 3.144, 3 Hf at 3.160, 6 Hf at 3.199"}, "neighbours_ang": "3 Hf at 3.006, 2 Hf at 3.077, 1 Hf at 3.099, 2 Hf at 3.163, 4 Hf at 3.175", "move_off_the_site_ang": 0.04, "segregation_on_the_coarser_mesh_eV": 0.073}}, {"height_ang": -3.83, "segregation_energy_eV": {"r2SCAN": -0.175, "PBEsol": -0.189, "RPBE": -0.153}, "r2SCAN": {"without_the_guest": {"stacking": "hexagonal", "neighbours_ang": "3 Hf at 3.137, 3 Hf at 3.144, 6 Hf at 3.199"}, "neighbours_ang": "2 Hf at 2.748, 2 Hf at 2.912, 2 Hf at 2.938, 2 Hf at 3.241, 1 Hf at 3.414, 1 Hf at 3.425, 2 Hf at 3.628", "move_off_the_site_ang": 0.56, "segregation_on_the_coarser_mesh_eV": -0.154}}, {"height_ang": -8.88, "segregation_energy_eV": {"r2SCAN": -0.001}, "r2SCAN": {"without_the_guest": {"stacking": "hexagonal", "neighbours_ang": "3 Hf at 3.123, 3 Hf at 3.130, 6 Hf at 3.199"}, "neighbours_ang": "2 Hf at 2.753, 2 Hf at 2.906, 2 Hf at 2.919, 2 Hf at 3.245, 1 Hf at 3.415, 1 Hf at 3.431, 2 Hf at 3.603", "move_off_the_site_ang": 0.57, "segregation_on_the_coarser_mesh_eV": 0.002}}, {"height_ang": -11.41, "role": "the reference", "stands_at_eV": 0.0, "r2SCAN": {"without_the_guest": {"stacking": "hexagonal", "neighbours_ang": "3 Hf at 3.125, 3 Hf at 3.130, 6 Hf at 3.199"}, "neighbours_ang": "2 Hf at 2.752, 2 Hf at 2.910, 2 Hf at 2.917, 2 Hf at 3.243, 2 Hf at 3.423, 2 Hf at 3.602", "move_off_the_site_ang": 0.57}}], "change_in_the_fault's_energy_for_each_percent_of_those_sites_mJ_per_m2": {"about": "It's an estimate for dilute guests spread at random, with no segregation. One part sums the energies on the 4 atomic planes of Hf nearest the fault, and is uncertain by about 0.4, from the reference alone. The other is from the fault's own stress, as each per cent changes the lattice by −0.119%, taken as alike along all axes.", "r2SCAN": -7.6, "its_parts": {"from_the_sites": -6.4, "from_the_lattice": -1.2}}, "relaxation_volume_at_the_reference_from_the_cell's_pressure_r2SCAN_ang3": -8.0, "clean_fault_r2SCAN": {"energy_mJ_per_m2": 346, "expansion_along_the_normal_ang": 0.1, "volume_for_each_site_ang3": 22.45}, "perfect_crystal_r2SCAN": {"space_group": "P6_3/mmc (194)", "unstrained_cell_to_which_the_indices_refer": {"a_ang": 3.198, "b_ang": 3.198, "c_ang": 5.047, "alpha": 90.0, "beta": 90.0, "gamma": 120.0}, "bulk_modulus_at_fixed_shape_and_sites_GPa": 110}, "structures_r2SCAN": {"about": "The atoms are those nearest the guest, in Å from it, with z along the fault's normal.", "cell_ang": [[9.596, -5.54, 0.0], [0.0, 11.08, 0.0], [-1.599, -0.923, 25.337]], "at_a_height_of_-1.28_ang": ["Re 0.000 0.000 0.000", "Hf -1.519 -0.877 -2.437", "Hf 1.536 -0.876 -2.433", "Hf 0.009 1.768 -2.433", "Hf 0.011 -1.795 2.499", "Hf -1.549 0.907 2.499", "Hf 1.574 0.909 2.510", "Hf -1.582 -2.738 0.026", "Hf -3.163 -0.001 0.026", "Hf 1.586 2.749 0.030", "Hf 3.174 -0.001 0.030", "Hf 1.600 -2.744 0.028", "Hf -1.576 2.757 0.028", "Hf 0.008 -3.731 -2.501", "Hf -3.228 1.873 -2.501", "Hf 3.245 1.874 -2.502", "Hf -3.228 -1.864 2.621", "Hf 3.248 -1.864 2.625", "Hf 0.010 3.745 2.625", "Hf 0.008 0.004 -5.004", "Hf -1.584 -0.914 5.095", "Hf 1.600 -0.915 5.098", "Hf 0.008 1.843 5.098", "Hf 3.212 -3.669 -2.479", "Hf -1.571 4.617 -2.479", "Hf 4.791 -0.933 -2.478", "Hf 1.587 4.616 -2.478", "Hf -1.597 -4.572 2.594", "Hf -4.758 0.903 2.594", "Hf 1.619 -4.573 2.595"], "at_the_reference": ["Re 0.000 0.000 0.000", "Hf 1.147 2.501 0.000", "Hf 2.740 -0.257 0.000", "Hf 1.047 -1.196 -2.438", "Hf -0.512 1.505 -2.438", "Hf 1.050 -1.195 2.445", "Hf -0.510 1.507 2.445", "Hf 1.078 -3.059 -0.001", "Hf -2.110 2.463 -0.001", "Hf -2.046 -1.181 -2.474", "Hf -2.045 -1.181 2.481", "Hf -1.993 -3.000 -0.001", "Hf -3.595 -0.225 -0.001", "Hf 2.711 1.565 -2.493", "Hf 2.713 1.566 2.499", "Hf -0.493 -4.010 -2.537", "Hf -3.719 1.578 -2.537", "Hf -0.493 -4.009 2.542", "Hf -3.718 1.577 2.542", "Hf 4.345 2.509 -0.001", "Hf -0.507 -0.293 4.994", "Hf -0.510 -0.295 -4.997", "Hf 4.304 -1.204 -2.512", "Hf 1.109 4.329 -2.512", "Hf 4.304 -1.204 2.520", "Hf 1.109 4.330 2.520", "Hf -0.495 5.251 -0.001", "Hf 4.300 -3.054 -0.001", "Hf 2.698 -3.958 -2.517", "Hf -2.078 4.315 -2.517"]}, "notes_on_the_results": {"doubts": ["The lowest form found isn't the same at every site, so a lower one may have been missed at some.", "The guest lies 0.57 Å off its site at the reference, and not every direction was tried at each site. "]}, "run_times": ["r²SCAN relaxation of the perfect crystal, in the DFT code (2 atoms): 20 s on 8 vCPUs (AMD EPYC).", "r²SCAN relaxation of a fault, with single points of it and of the perfect crystal, in the DFT code (10 atoms): 717 s on 16 vCPUs (Intel Xeon).", "a search of a guest's sites and forms on the learned potential PET-MAD (120 atoms): 30 s on 16 vCPUs (Intel Xeon).", "r²SCAN runs of the wide cell without a guest, in the DFT code, 2 runs (120 atoms): 1,050 to 1,091 s each on 16 vCPUs (Intel Xeon).", "r²SCAN relaxation and single point of a guest at one site, in the DFT code, 8 runs (120 atoms): 2,406 to 6,073 s each on 16 vCPUs (AMD EPYC, Intel Xeon 6975P-C).", "PBEsol search for the perfect crystal's volume, in the DFT code (2 atoms): 12 s on 8 vCPUs (Intel Xeon).", "PBEsol single points on r²SCAN's structures, in the DFT code, 3 runs (120 atoms): 1,162 to 3,485 s each on 16 vCPUs (Intel Xeon, Intel Xeon 6975P-C).", "RPBE search for the perfect crystal's volume, in the DFT code (2 atoms): 15 s on 8 vCPUs (Intel Xeon).", "RPBE single points on r²SCAN's structures, in the DFT code, 3 runs (120 atoms): 1,604 to 3,528 s each on 16 vCPUs (Intel Xeon, Intel Xeon Platinum 8259CL, Intel Xeon Platinum 8375C)."]}